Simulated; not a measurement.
{"formula": "Ba2AgRhO6", "space_group": "I4/m", "property": "electric field gradients and quadrupole couplings", "method": {"name": "r²SCAN", "program": "dft", "known_error": "In our tests on 74 crystals, none a known magnet or with a U, 83 quadrupole couplings lay typically 10% from the measured ones, but small ones can be far off, and in four salts with nearly degenerate d orbitals Fe's Mössbauer splittings were mostly 1.6 to 3 times too large."}, "notes": ["The gradients are for atoms at rest. Vzz is the tensor's principal value of largest size. A coupling is the size of eQVzz/h, for the isotope's tabulated quadrupole moment Q (Stone, IAEA, INDC(NDS)-0833, 2021). A site's number counts its element's sites in the structure's order.", "The gradients are those of the magnetic state, whose order, uneven filling of the orbitals or slight distortion can give a site a gradient or an asymmetry that the structure's symmetry forbids. Where it makes a site's atoms differ, the largest is given. An NQR line leaves out the hyperfine field of that order, which would split it.", "The remaining notes are on the crystal's structure and ground state.", "Without a U, r²SCAN can turn an insulating oxide or halide with moments into a metal.", "r²SCAN can give a metal moments that are too large, or that the real one lacks, and can choose the wrong order."], "caution": "Some of these results are doubtful; see the notes after them.", "structure": {"cell": {"a": 5.663, "c": 8.865}, "sites": [["Ag", "2a", 0, 0, 0], ["Ba", "4d", 0, 0.5, 0.25], ["Rh", "2b", 0, 0, 0.5], ["O", "4e", 0, 0, 0.284], ["O", "8h", 0.2123, 0.3085, 0]], "relaxed_in": "r²SCAN", "starting_structure": "a calculated one from the Alexandria database"}, "values": {"sites": {"Ag": {"Vzz_1e21_V_per_m2": -7.36, "asymmetry": 0.0}, "Ba": {"Vzz_1e21_V_per_m2": -7.84, "asymmetry": 0.0, "isotope": "137Ba", "quadrupole_coupling_size_MHz": 44.7, "highest_NQR_line_MHz": 22.4}, "Rh": {"Vzz_1e21_V_per_m2": -5.67, "asymmetry": 0.02}, "O1": {"Vzz_1e21_V_per_m2": 7.48, "asymmetry": 0.0, "Vzz_axis": "along c (towards a neighbouring Rh)", "isotope": "17O", "quadrupole_coupling_size_MHz": 4.63, "highest_NQR_line_MHz": 1.39}, "O2": {"Vzz_1e21_V_per_m2": 13.4, "asymmetry": 0.23, "Vzz_axis": "at right angles to c (towards a neighbouring Ag)", "isotope": "17O", "quadrupole_coupling_size_MHz": 8.28, "highest_NQR_line_MHz": 2.46}}}, "ground_state": {"method": "r²SCAN", "program": "dft", "energy_above_hull_meV_per_atom": 49, "magnetic_order": "ferromagnetic"}, "notes_on_the_results": {"notes": ["By Löwdin's projections, O1's p orbital along the axis of Vzz holds 1.52 electrons, and the two across it 1.67 each on average; O2's p orbital along the axis of Vzz holds 1.44 electrons, and the two across it 1.72 each on average. These counts move charge from anions to cations, so they compare only between sites with like neighbours, and to about 0.03 electron. In our tests such counts followed large changes of a gradient, but not always those of about 10%.", "At Ag, Ba and Rh, a coarser mesh of k-points may change the gradient by up to a quarter, or by 0.04 × 10²¹ V/m² where it is small.", "The remaining notes are on the crystal's structure and ground state.", "The crystal's relaxation began in space group C2/m with 10 atoms in the primitive cell, and ended within 0.03 Å of the higher symmetry of space group I4/m.", "The ground state leaves out spin–orbit coupling, which is strong on Rh, and can change or remove the moments, and with them the order and any gap."]}, "run_times": {"this_property": ["r²SCAN single point with electric field gradients, 2 runs (20 atoms, spin-polarised): 82 s (288 k-points) and 2.7 min (640 k-points) on 16 vCPUs (AMD EPYC).", "r²SCAN single point (20 atoms, 300 k-points, spin-polarised): 1.8 min on 16 vCPUs (AMD EPYC).", "Together these used 94 vCPU-minutes."]}}